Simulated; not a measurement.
{"title": "A matched pair for the selective deposition of Mo: MoCl₅, with SiMe₂(nBu)(NMe₂) as the inhibitor, on TiN(100) and on SiO₂", "precursor": "MoCl₅ [molybdenum pentachloride]", "inhibitor": "SiMe₂(nBu)(NMe₂) [butyl(dimethylamino)dimethylsilane]", "co-reactant": "H₂ [hydrogen]", "series": ["Selective deposition: each precursor, after SiMe₂(nBu)(NMe₂) [butyl(dimethylamino)dimethylsilane], on two surfaces. The first is bare TiN(100), and the second is amorphous SiO₂ with 4.1 OH per nm²", "Selective deposition: MoCl₅ [molybdenum pentachloride], after each inhibitor, on two surfaces. The first is bare TiN(100), and the second is amorphous SiO₂ with 4.1 OH per nm²"], "method": "Plane-wave PAW DFT, on periodic slabs. Learned potentials quenched any glass and proposed the poses and paths, and r²SCAN+rVV10 refined the lowest, so it gives the structures, bond lengths and charges. The other functionals' energies are single points on those structures, with hybrids only where the slab has a gap. A lower pose or path may exist, and only a few sorts of first reaction were searched. On a layer those were up to three sorts at what is left of the surface, and one attack on the inhibitor.", "known_errors": "Such calculations failed our test of whether they predict a measured selectivity. A kinetic rule, which we fixed beforehand, turned their energies into a call of growth on one surface, on the other, or with no selectivity. It was right for 22 of 50 published cases (44%), where always saying “no selectivity” is right for 25. Of the 25 selective cases it got 6 and had 3 backwards, and it called 9 of the other 25 selective. Where all the functionals agreed it was right for 19 of 38. On 24 further cases it got 11, as does that same guess. This tests the slabs, the energies and that rule together, and says nothing of any one energy's accuracy. The simpler comparisons of rates that are given here weren't tested themselves, and neither they nor the methods' agreement should be read as a forecast of whether or where a film grows. Each surface is one small, ideal patch, which is taken to stay as it is. A rate is that of the most reactive site that was found, however scarce, so a face with few such sites can seem as reactive as one with many. Steps, grain boundaries, dirt, later reactions, the precursor's decomposition in the gas and the growth of nuclei are left out, so a ratio of first steps' rates isn't a film's selectivity. This method's transition states missed our check against measurements: r²SCAN+rVV10 put 18 of 19, mostly of small molecules on silicon and metals, lower against the gas than experiments do, and was off by 0.38 eV on average (76% of their mean size, or 3.7 decades in a rate at 250 °C), and rev-vdW-DF2 by 0.30 eV (59%). A second check judged r²SCAN+rVV10's mean errors by pass marks that we fixed beforehand. Its measurements are mostly of small molecules, and its desorptions mostly of weakly bound ones, near 200 K. The 55 free-energy barriers to desorption from metals were 22% off, mostly too high, which passes, but is no better than guessing one value for all (rev-vdW-DF2 was 30% off, mostly too low, and misses). Without Au and Ag r²SCAN+rVV10's error is 32%, which would miss. The 31 on bare oxides and graphite were 18% off, which passes (rev-vdW-DF2 was 29% off, and misses). The 20 prefactors of desorption were 1.5 decades off, mostly too high, which only just passes, but is no better than guessing one value for all. The 16 free-energy barriers to a first reaction on metals were 26% off, mostly too low, which misses (rev-vdW-DF2 was 26% off, mostly too low, and misses). The 14 free-energy barriers to a layer's decomposition on metals were 51% off, mostly too high, which misses, and is no better than guessing one value for all (rev-vdW-DF2 was 50% off, and misses). The worst was four times too high, in a perfect layer that left its fragments no free site, and 3 more layers gave no value. The 10 chances that a precursor reacts at a collision were 4.2 decades off, too high in 8, which misses, and is no better than guessing one value for all (rev-vdW-DF2 was 4.0 decades off, too high in 8, and misses). About half of those references are our estimates from the dose that saturates a face, whereas the calculation is for its best site. The 12 chances that H₂ or CH₄ reacts at a collision with a metal were 1.6 decades off, too high in 12, which passes (rev-vdW-DF2 was 1.0 decades off, too high in 10, and passes). The 43 full layers' densities were 27% off, which misses. On metals the outcome was right for 42 of 43 molecules that react on heating, and 18 of 27 that leave whole, which misses. Another 5 of its slowest cases hadn't ended. No rate was checked for a precursor of Mo, Ru or Hf, on a native oxide, or for any precursor on a layer. The SiO₂ slab isn't in its lowest form. The values here count from the slab as it was prepared, unless they say otherwise.", "definitions": "Energies are electronic ones, in eV, with no zero-point term. A binding energy, a top and a reaction energy count from the surface and the molecule apart, and are negative where they lie lower. A reaction's top is its highest saddle, or what stands in for one, and its products may lie higher still. Its barrier is that top above the whole molecule's bound state, as it's given. No barrier was searched between that state and the gas or a path's start, so the desorption barrier is taken as the binding's size. A reaction's values are those of the site where its path was followed, and its product may lie lower at another. A table of the fastest reaction's rates takes each method's own fastest at each temperature. But on a layer each reaction's way in from the gas was followed too, and gives the top where it's the harder step. A layer's loss counts from the intact layer, with any co-reactant apart. It's that of one of the better-held molecules, so a weaker one may go sooner, and the last ones later. A method that has no value for it is given r²SCAN+rVV10's in the fates. Those and the uptakes are a freshly dosed layer's, before any co-reactant. A star marks what is bound to the surface, and ·H a molecule or ligand that has taken up a hydrogen.", "rates": {"about": "Rates are by transition-state theory, from each named method's energies on r²SCAN+rVV10's structures, with a value for each temperature. The spread is the range of the methods' logarithms. rev-vdW-DF2 and optB88-vdW are close kin, so their agreement shows little. Gases are ideal, with their translation, rigid rotation, symmetry number and spin. Calculated vibrations are r²SCAN+rVV10's harmonic ones, of the whole molecule and of the surface's light atoms that it engages. A small imaginary one counts as real, and any under 50 cm⁻¹ is raised to that. Vibrations from the clean face are r²SCAN+rVV10's harmonic ones for the same sort of state without the inhibitor, so they leave out any entropy that crowding takes. Estimated vibrations come from a rule of ours, which turns a gas's rigid motions into soft vibrations and is fitted to calculated ones, so their prefactors are only typical ones. On 919 calculated states, most of them outside that fit, it misses the free energy's thermal part by 12% on average (about 13-fold in a rate at 280 °C), and by far more with bulky ligands, so it's shifted to match a like calculated state where there is one. Every site is taken to cover 0.2 nm², to match the calculated one, to ignore its neighbours and to trap each molecule that strikes it while it's empty. Desorption follows from that by detailed balance. “At once” marks a constant over kT/h, about 10¹³ s⁻¹, where this theory fails and no spread is given. A reaction's rate is how fast an unreacted site is converted for good, if that were its only reaction. A product can fall back until its by-product leaves, or until a further step uses it up, which is assumed to take a second. Only the time that a site spends unreacted is counted, so a rate can exceed that step's. A layer's group that leaves as a molecule counts as lost only once it's in the gas. An H atom that splits off an arriving molecule on a metal is assumed not to return. The rate includes the wait for a molecule, so it can't exceed the collisions, and methods that all reach that limit may still differ on the barrier. Tunnelling, other conformers and a weakly bound molecule's free gliding are left out, so the spread isn't the whole error. These are single steps on an ideal face, and not rates of growth.", "celsius": [250, 400, 550], "pressures_Pa": {"precursor": 10, "inhibitor": 100, "co-reactant": 100}}, "surfaces": {"TiN(100)": {"is": "bare TiN(100)", "work_function_eV": {"r²SCAN+rVV10": 2.79}}, "SiO₂": {"is": "amorphous SiO₂ with 4.1 OH per nm²", "note": "This is one patch of 1.5 nm² of one glass, whose sites differ from each other and from other patches'. It has strained small rings, and hollows about 5 Å deep.", "slab's_band_edges_from_the_vacuum_eV": {"r²SCAN+rVV10": {"highest_filled": -8.15, "lowest_empty": -1.93}, "HSE06-D3(BJ)": {"highest_filled": -9.09, "lowest_empty": -1.75}}}}, "precursor_on_the_clean_surfaces": {"TiN(100)": {"cell": "1.16 nm², 104 atoms before the gas, 3×3 k-points and 510 eV", "whole_molecule": {"held_by": "4 bonds between its Cl and the face's Ti and 1 bond between its Mo and the face's N", "shortest_distances_Å": {"its Cl to the face's Ti": 2.42, "its Mo to the face's N": 2.23}, "its_most_stretched_bond": "Mo–Cl, by 10%", "bader_charge_of_the_bound_molecule_e": -1.43, "binding_energy_eV": {"r²SCAN+rVV10": -6.57, "rev-vdW-DF2": -5.69, "optB88-vdW": -5.89, "spread": "0.88 eV (13%)"}, "vibrations": "calculated", "desorption": {"log10_prefactor_per_second_at_400_C": 18.9, "log10_rate_constant_per_second": {"r²SCAN+rVV10": [-43.1, -29.3, -20.5], "rev-vdW-DF2": [-34.6, -22.7, -15.1], "optB88-vdW": [-36.6, -24.2, -16.4], "spread": [8.5, 6.6, 5.4]}}}, "fastest_reaction_by_r²SCAN+rVV10_at_400_C": {"equation": "MoCl₅ → MoCl₄* + Cl*", "doubts": ["Some of these results are doubtful; see the notes after them."], "sort": "scission of its Mo–Cl bond", "lengths_at_its_top_Å": {"Mo–Cl, parting": 3.46}, "bader_charge_of_the_gas's_atoms_at_its_end_e": -1.78, "reaction_energy_eV": {"r²SCAN+rVV10": -6.79, "rev-vdW-DF2": -5.97, "optB88-vdW": -6.19, "spread": "0.82 eV (12%)"}, "vibrations": "calculated", "log10_prefactor_per_second_at_400_C": 12.8, "notes_on_the_results": {"doubts": ["By r²SCAN+rVV10 at 400 °C its product mostly falls back, so its rate rests on the assumed further step, and would be higher if that is quicker."]}}}, "SiO₂": {"cell": "1.45 nm², 101 atoms before the gas, 1×1 k-points and 540 eV", "whole_molecule": {"held_by": "1 bond between its Mo and the face's O and 1 hydrogen bond between its Cl and the face's H", "shortest_distances_Å": {"its Mo to the face's O": 2.28, "its Cl to the face's H": 2.11}, "bader_charge_of_the_bound_molecule_e": -0.04, "binding_energy_eV": {"r²SCAN+rVV10": -1.08, "rev-vdW-DF2": -0.9, "optB88-vdW": -1.18, "HSE06-D3(BJ)": -1.15, "spread": "0.28 eV (26%)"}, "vibrations": "calculated", "desorption": {"log10_prefactor_per_second_at_400_C": 17.6, "log10_rate_constant_per_second": {"r²SCAN+rVV10": [8.3, 10.4, 11.7], "rev-vdW-DF2": [10.0, 11.7, 12.8], "optB88-vdW": [7.4, 9.7, 11.1], "HSE06-D3(BJ)": [7.6, 9.9, 11.3], "spread": [2.6, 2.0, 1.7]}}}, "fastest_reaction_by_r²SCAN+rVV10_at_400_C": {"equation": "O–H* + MoCl₅ → O–MoCl₄* + HCl", "doubts": ["Some of these results are doubtful; see the notes after them."], "sort": "exchange of its Cl with the face's O–H", "lengths_at_its_top_Å": {"O–H, parting": 1.83, "H–Cl, forming": 1.31, "Mo–O, forming": 1.96}, "reaction_energy_with_the_by_product_in_the_gas_eV": {"r²SCAN+rVV10": -0.2, "rev-vdW-DF2": -0.15, "optB88-vdW": -0.4, "HSE06-D3(BJ)": -0.35, "spread": "0.25 eV (125%)"}, "the_same_with_the_product_settled_to_a_lower_form_which_the_rates_do_not_use_eV": {"r²SCAN+rVV10": -0.67, "rev-vdW-DF2": -0.5, "optB88-vdW": -0.65, "HSE06-D3(BJ)": -0.72, "spread": "0.22 eV (33%)"}, "desorption_barrier_of_the_by_product_eV": {"r²SCAN+rVV10": 0.34, "rev-vdW-DF2": 0.31, "optB88-vdW": 0.4, "HSE06-D3(BJ)": 0.37, "spread": "0.09 eV (26%)"}, "vibrations": "calculated", "log10_prefactor_per_second_at_400_C": 13.3, "notes_on_the_results": {"doubts": ["Another proposed path, which might be lower, came to nothing in DFT."]}}, "other_reactions": [{"equation": "MoCl₅ → MoCl₄* + Cl*", "no_result": "DFT followed it, but its top, its product or its rate was unsound, so its values are left out. As calculated it wasn't clearly faster than those that are given, though it might be."}]}}, "inhibitor_on_the_clean_surfaces": {"TiN(100)": {"cell": "1.16 nm², 104 atoms before the gas, 3×3 k-points and 510 eV", "doubts": ["Some of these results are doubtful; see the notes after them."], "whole_molecule": {"held_by": "1 bond between its N and the face's Ti", "shortest_distances_Å": {"its N to the face's Ti": 2.55}, "its_most_stretched_bond": "Si–N, by 3%", "bader_charge_of_the_bound_molecule_e": -0.1, "binding_energy_eV": {"r²SCAN+rVV10": -1.53, "rev-vdW-DF2": -1.24, "optB88-vdW": -1.51, "spread": "0.29 eV (19%)"}, "vibrations": "calculated", "desorption": {"log10_prefactor_per_second_at_400_C": 20.2, "log10_rate_constant_per_second": {"r²SCAN+rVV10": [6.5, 9.6, 11.5], "rev-vdW-DF2": [9.3, 11.8, "at once"], "optB88-vdW": [6.7, 9.8, 11.7], "spread": [2.8, null]}}}, "fastest_reaction_by_r²SCAN+rVV10_at_400_C": {"equation": "SiMe₂(nBu)(NMe₂) → C₈H₂₀NSi* + H*, by C–H scission, on the face's metal atoms", "doubts": ["Some of these results are doubtful; see the notes after them."], "sort": "scission of one of its C–H bonds on the face's metal atoms", "lengths_at_its_top_Å": {"C–H, parting": 1.67}, "bader_charge_of_the_gas's_atoms_at_its_end_e": -1.13, "reaction_energy_eV": {"r²SCAN+rVV10": -1.37, "rev-vdW-DF2": -0.84, "optB88-vdW": -1.2, "spread": "0.53 eV (39%)"}, "vibrations": "calculated", "log10_prefactor_per_second_at_400_C": 12.4, "notes_on_the_results": {"doubts": ["By r²SCAN+rVV10 at 400 °C its H could return within a second, so its rate holds only if that H is carried off.", "On its path the molecule comes near its periodic image, so the values include that contact."]}}, "other_reactions": [{"equation": "SiMe₂(nBu)(NMe₂) → C₈H₂₀NSi* + H*, by C–H scission, with the H going to the face's N", "doubts": ["Some of these results are doubtful; see the notes after them."], "r²SCAN+rVV10": {"reaction_energy_eV": -0.71}, "notes_on_the_results": {"doubts": ["At 400 °C its product mostly falls back.", "On its path the molecule comes near its periodic image, so the values include that contact."]}}, {"equation": "SiMe₂(nBu)(NMe₂) → SiMe₂(nBu)* + NMe₂*", "doubts": ["Some of these results are doubtful; see the notes after them."], "r²SCAN+rVV10": {"reaction_energy_eV": -0.62}, "notes_on_the_results": {"doubts": ["At 400 °C its product mostly falls back.", "On its path the molecule comes near its periodic image, so the values include that contact.", "Its reaction energy is that of a lower form of the product, to which no way was calculated."]}}], "notes_on_the_results": {"doubts": ["The bound molecule comes within 2.4 Å of its periodic image, so its energy includes that contact."]}}, "SiO₂": {"cell": "1.45 nm², 101 atoms before the gas, 1×1 k-points and 540 eV", "whole_molecule": {"held_by": "1 hydrogen bond between its N and the face's H", "shortest_distances_Å": {"its N to the face's H": 1.46}, "its_most_stretched_bond": "Si–N, by 4%", "bader_charge_of_the_bound_molecule_e": 0.16, "binding_energy_eV": {"r²SCAN+rVV10": -1.21, "rev-vdW-DF2": -1.17, "optB88-vdW": -1.47, "HSE06-D3(BJ)": -1.28, "ωB97M-V": -1.17, "spread": "0.30 eV (25%)"}, "vibrations": "calculated", "desorption": {"log10_prefactor_per_second_at_400_C": 19.4, "log10_rate_constant_per_second": {"r²SCAN+rVV10": [8.6, 11.0, 12.5], "rev-vdW-DF2": [9.0, 11.4, 12.8], "optB88-vdW": [6.1, 9.1, 10.9], "HSE06-D3(BJ)": [7.9, 10.5, 12.1], "ωB97M-V": [9.0, 11.3, 12.8], "spread": [2.9, 2.3, 1.9]}}}, "fastest_reaction_by_r²SCAN+rVV10_at_400_C": {"equation": "O–H* + SiMe₂(nBu)(NMe₂) → O–SiMe₂(nBu)* + HNMe₂", "sort": "exchange of its NMe₂ with the face's O–H", "lengths_at_its_top_Å": {"O–H, parting": 1.63, "H–N, forming": 1.02, "Si–O, forming": 1.86}, "reaction_energy_with_the_by_product_in_the_gas_eV": {"r²SCAN+rVV10": -1.2, "rev-vdW-DF2": -1.11, "optB88-vdW": -1.33, "HSE06-D3(BJ)": -1.29, "ωB97M-V": -1.23, "spread": "0.22 eV (18%)"}, "desorption_barrier_of_the_by_product_eV": {"r²SCAN+rVV10": 0.33, "rev-vdW-DF2": 0.29, "optB88-vdW": 0.4, "HSE06-D3(BJ)": 0.33, "ωB97M-V": 0.34, "spread": "0.11 eV (33%)"}, "vibrations": "calculated", "log10_prefactor_per_second_at_400_C": 11.8}, "other_reactions": [{"equation": "SiMe₂(nBu)(NMe₂) → SiC₈H₂₁N(H)*, with what it took from the face in brackets", "doubts": ["Some of these results are doubtful; see the notes after them."], "r²SCAN+rVV10": {"reaction_energy_eV": -1.52}, "notes_on_the_results": {"doubts": ["At 400 °C its product mostly falls back.", "Its saddle is very loose, or another motion's."]}}]}}, "inhibitor_layers": {"TiN(100)": {"form": "a layer of SiC₈H₂₀N from SiMe₂(nBu)(NMe₂), held by C–Ti and N–Ti bonds (SiMe₂(nBu)(NMe₂) → SiC₈H₂₀N* + ½ H₂)", "molecules_in_the_cell": 3, "molecules_per_nm2": 1.7, "height_Å": 6.1, "bonds_to_the_face": {"C–Ti": {"for_each_molecule": 1.0, "mean_Å": 2.22}, "N–Ti": {"for_each_molecule": 1.0, "mean_Å": 2.45}}, "share_of_the_face_hidden_from_above": 0.88, "widest_opening_from_above_Å": 2.2, "widest_opening_with_one_missing_Å": 6.0, "energy_of_adding_the_first_eV": {"r²SCAN+rVV10": -1.32, "rev-vdW-DF2": -0.94, "optB88-vdW": -1.22, "spread": "0.38 eV (29%)"}, "notes_on_the_results": {"doubts": ["By r²SCAN+rVV10 this form wouldn't be taken up in 100 s at 100 Pa and then stay for a second, between 100 and 300 °C, so the layer may not form."]}}, "SiO₂": {"form": "a layer of SiC₆H₁₅ from SiMe₂(nBu)(NMe₂), held by Si–O bonds, in place of some of the face's H (SiMe₂(nBu)(NMe₂) + H* → SiC₆H₁₅* + C₂H₇N)", "molecules_in_the_cell": 3, "molecules_per_nm2": 2.1, "height_Å": 4.3, "bonds_to_the_face": {"Si–O": {"for_each_molecule": 1.0, "mean_Å": 1.68}}, "share_of_the_face_hidden_from_above": 0.86, "widest_opening_from_above_Å": 1.8, "widest_opening_with_one_missing_Å": 5.6, "face's_protons_left_in_the_cell": {"O–H": 3}, "energy_of_adding_the_first_eV": {"r²SCAN+rVV10": -1.31, "rev-vdW-DF2": -1.19, "optB88-vdW": -1.46, "HSE06-D3(BJ)": -1.39, "ωB97M-V": -1.35, "spread": "0.27 eV (21%)"}, "loss_by_heat": {"equation": "C₆H₁₅OSi* + H* → C₆H₁₆OSi", "doubts": ["Some of these results are doubtful; see the notes after them."], "reaction_energy_with_the_by_product_in_the_gas_eV": {"r²SCAN+rVV10": 2.97, "rev-vdW-DF2": 2.71, "optB88-vdW": 3.21, "HSE06-D3(BJ)": 3.0, "ωB97M-V": 3.1, "spread": "0.50 eV (17%)"}, "vibrations": "calculated and estimated", "log10_rate_per_molecule_per_second": {"r²SCAN+rVV10": [-7.8, -2.3, 0.7], "rev-vdW-DF2": [-5.3, -0.7, 2.0], "optB88-vdW": [-10.1, -3.5, 0.6], "HSE06-D3(BJ)": [-8.1, -2.1, 1.0], "ωB97M-V": [-9.0, -2.8, 0.7], "spread": [4.8, 2.8, 1.4]}, "notes_on_the_results": {"doubts": ["A stretch of its way has no located saddle, and a higher one may lie there.", "Its top has no imaginary vibration among the atoms that were moved, so it's very flat, or needs more of the face to move.", "One of its bonds parts where no saddle was located, so its saddle is that of another stage."]}}, "loss_by_H₂": {"equation": "C₆H₁₅Si* + H₂ → C₆H₁₆Si + H*", "reaction_energy_with_the_by_product_in_the_gas_eV": {"r²SCAN+rVV10": 1.74, "rev-vdW-DF2": 1.66, "optB88-vdW": 2.01, "HSE06-D3(BJ)": 1.72, "ωB97M-V": 1.81, "spread": "0.35 eV (20%)"}, "vibrations": "calculated", "log10_rate_per_molecule_per_second": {"r²SCAN+rVV10": [-21.5, -16.0, -12.5], "rev-vdW-DF2": [-20.6, -15.3, -11.9], "optB88-vdW": [-21.0, -15.6, -12.2], "HSE06-D3(BJ)": [-21.5, -16.0, -12.5], "ωB97M-V": [-22.7, -16.9, -13.2], "spread": [2.1, 1.6, 1.3]}}}}, "precursor_on_a_full_layer": {"TiN(100)": "It wasn't calculated, since this layer isn't shown to stay at any of these temperatures, by any of the methods.", "SiO₂": {"note": "These take the layer as given, though r²SCAN+rVV10 doesn't show it to stay at 550 °C.", "cell": "1.45 nm², with 164 atoms in the slab and its layer, 1×1 k-points and a cutoff of 540 eV", "not_searched": ["The clean face's reaction MoCl₅ → MoCl₄* + Cl* wasn't searched here."], "whole_molecule": {"held_by": "no bond or hydrogen bond, going by distances", "shortest_distances_Å": {"its Cl to the face's Si": 3.53}, "height_of_its_Mo_above_the_undisturbed_layer's_highest_heavy_atom_Å": -1.0, "bader_charge_of_the_bound_molecule_e": -0.02, "binding_energy_eV": {"r²SCAN+rVV10": -0.67, "rev-vdW-DF2": -0.61, "optB88-vdW": -0.88, "HSE06-D3(BJ)": -0.83, "spread": "0.27 eV (40%)"}, "vibrations": "estimated", "desorption": {"log10_prefactor_per_second_at_400_C": 16.5, "log10_rate_constant_per_second": {"r²SCAN+rVV10": [11.4, 12.6, "at once"], "rev-vdW-DF2": [12.1, 13.1, "at once"], "optB88-vdW": [9.5, 11.1, 12.1], "HSE06-D3(BJ)": [10.0, 11.5, 12.4], "spread": [2.6, 2.0, null]}}}, "other_reactions": [{"equation": "O–[C₆H₁₅Si]* + MoCl₅ → O–MoCl₄* + [C₆H₁₅Si]Cl, where the inhibitor's group is in square brackets", "doubts": ["Some of these results are doubtful; see the notes after them."], "r²SCAN+rVV10": {"reaction_energy_with_the_by_product_in_the_gas_eV": 0.36}, "notes_on_the_results": {"doubts": ["Its saddle wasn't followed down to the reactants and the products."]}}]}}, "precursor_on_a_layer_with_one_molecule_missing": {"TiN(100)": "It wasn't calculated, since this layer isn't shown to stay at any of these temperatures, by any of the methods.", "SiO₂": {"note": "These take the layer as given, though r²SCAN+rVV10 doesn't show it to stay at 550 °C.", "cell": "1.45 nm², with 143 atoms in the slab and its layer, 1×1 k-points and a cutoff of 540 eV", "not_searched": ["The clean face's reaction MoCl₅ → MoCl₄* + Cl* wasn't searched here."], "whole_molecule": {"held_by": "hydrogen bonding of its Cl to the face's H", "shortest_distances_Å": {"its Cl to the face's H": 2.32}, "height_of_its_Mo_above_the_undisturbed_layer's_highest_heavy_atom_Å": -2.5, "bader_charge_of_the_bound_molecule_e": 0.01, "binding_energy_eV": {"r²SCAN+rVV10": -0.68, "rev-vdW-DF2": -0.63, "optB88-vdW": -0.91, "HSE06-D3(BJ)": -0.87, "spread": "0.28 eV (41%)"}, "vibrations": "estimated", "desorption": {"log10_prefactor_per_second_at_400_C": 16.5, "log10_rate_constant_per_second": {"r²SCAN+rVV10": [11.4, 12.6, "at once"], "rev-vdW-DF2": [11.9, 13.0, "at once"], "optB88-vdW": [9.2, 10.8, 11.9], "HSE06-D3(BJ)": [9.5, 11.1, 12.1], "spread": [2.7, 2.2, null]}}}, "fastest_reaction_by_r²SCAN+rVV10_at_400_C": {"equation": "O–H* + MoCl₅ → O–MoCl₄* + HCl", "sort": "exchange of its Cl with the face's O–H", "lengths_at_its_top_Å": {"O–H, parting": 1.3, "H–Cl, forming": 1.47, "Mo–O, forming": 2.03}, "reaction_energy_with_the_by_product_in_the_gas_eV": {"r²SCAN+rVV10": -0.25, "rev-vdW-DF2": -0.18, "optB88-vdW": -0.38, "HSE06-D3(BJ)": -0.45, "spread": "0.27 eV (108%)"}, "desorption_barrier_of_the_by_product_eV": {"r²SCAN+rVV10": 0.36, "rev-vdW-DF2": 0.34, "optB88-vdW": 0.41, "HSE06-D3(BJ)": 0.36, "spread": "0.07 eV (19%)"}, "vibrations": "calculated and from the clean face and estimated", "log10_prefactor_per_second_at_400_C": 11.6}, "other_reactions": [{"equation": "O–[C₆H₁₅Si]* + MoCl₅ → O–MoCl₄* + [C₆H₁₅Si]Cl, where the inhibitor's group is in square brackets", "r²SCAN+rVV10": {"reaction_energy_with_the_by_product_in_the_gas_eV": 0.17}}]}}, "comparison": {"about": "These are calculated steps on ideal slabs, and no forecast of whether or where a film grows, even where the methods agree. A rule that we built on such steps called 22 of 50 published cases of selective deposition rightly (44%), where always saying “no selectivity” gets 25. What follows comes from the same states as the rates above. The precursor's uptake is how often an empty site gains it for at least a second. Where the bound molecule stays that long, every collision is assumed to count, less any that a calculated saddle before that state turns back. Otherwise it's the collisions times the chance of its likeliest reaction that leaves its central atom there. It has a range where a product can fall back or carry that atom off, or where the whole molecule, if it ignored its neighbours, would fill most sites but leaves within a second, as the further step that uses that state up takes a second or no time. Where r²SCAN+rVV10 has a by-product leave within that second, its calculated exit is the further step, and gives no range. By our own criterion the inhibitor stays where a lone molecule takes the layer's form within 100 s at 100 Pa, and then can't return to the gas within a second. A form that loses an H to a metal, or an acidic one to a bare metallic nitride's N or a metal's adsorbed O (whose hop to the metal is assumed), stays instead unless it's over 0.2 eV uphill in free energy, with that H adsorbed or gone as H₂ at 0.1 Pa, and always where we lack the H's energy. The layer is then taken to be complete, unless heat removes one of its molecules, or takes one over the top of a scission on a metal (other than a β hydrogen's), within a second, which may only thin it, and the precursor then has no rate. Nor has it where a form that wouldn't last crosses such a top, or loses one of two fragments other than H, sooner than it returns to the gas. Otherwise, where no form stays the surface is taken to be clean, though a few molecules may still break there, and where only another form does, whose layer wasn't calculated, the precursor has no rate. A layer is full by our own cut-off on what a further molecule gains, and a missing molecule's site is as it was before the inhibitor came. Further bonds, cross-links and reactions of a molecule's leftover ligands are left out, and only a few sorts of loss were searched. A form that has given off a by-product is assumed not to return, though on a hydroxylated oxide it might, by taking a neighbouring OH's proton.", "the_inhibitor's_fate": {"TiN(100)": {"r²SCAN+rVV10": ["reacts too slowly to stay", "reacts too slowly to stay", "reacts too slowly to stay"], "rev-vdW-DF2": ["reacts too slowly to stay", "reacts too slowly to stay", "doesn't stay"], "optB88-vdW": ["reacts too slowly to stay", "reacts too slowly to stay", "reacts too slowly to stay"]}, "SiO₂": {"r²SCAN+rVV10": ["stays", "stays", "thins or decomposes"], "rev-vdW-DF2": ["stays", "stays", "thins or decomposes"], "optB88-vdW": ["stays", "stays", "thins or decomposes"], "HSE06-D3(BJ)": ["stays", "stays", "thins or decomposes"], "ωB97M-V": ["stays", "stays", "thins or decomposes"]}}, "log10_of_the_precursor's_uptake_on_TiN(100)_over_that_on_SiO₂": {"without the inhibitor": {"r²SCAN+rVV10": [1.0, 1.8, 2.2], "rev-vdW-DF2": [2.0, 2.5, 2.8], "optB88-vdW": [0.0, 0.4, 1.0], "spread": [2.0, 2.1, 1.8]}}, "at_400_C": {"the inhibitor": "By r²SCAN+rVV10, on TiN(100) the inhibitor reacts too slowly to stay, and on SiO₂ it stays. On TiN(100) the inhibitor would react in about 10^2.3 s, so a longer dose or a slightly lower barrier would leave some of it. On SiO₂ heat removes a better-held molecule of the layer in very roughly 10^2 s (C₆H₁₅OSi* + H* → C₆H₁₆OSi, +3.0 eV). What that leaves can differ from the calculated gap. On SiO₂ one more molecule would still lower the free energy, by about 0.8 eV, so a real layer may be denser, and may block better.", "without the inhibitor": "By r²SCAN+rVV10, on TiN(100) the precursor binds by 6.6 eV and stays, and is assumed to be taken up at every collision, which is an upper limit, as any barrier on its way in is left out. On SiO₂ the precursor is taken up by reacting (O–H* + MoCl₅ → O–MoCl₄* + HCl), at about 10^2 s⁻¹. On SiO₂ that reaction may have an easier way than the one that is given, so the rate may be too low. Its calculated uptake is at least tenfold faster on TiN(100) by r²SCAN+rVV10 and rev-vdW-DF2, but within tenfold on the two by optB88-vdW. It's over 1 s⁻¹ on both by all 3 methods."}}, "run_times": {"about": "Measured hours of all the calculations that this pair draws on, most of which other records share. A card is a GPU.", "programs": ["dft", "dft", "PET-MAD-S 1.6.0", "simple-dftd3 1.7"], "r²SCAN+rVV10": {"core_hours": 1561.79}, "rev-vdW-DF2": {"core_hours": 92.72}, "optB88-vdW": {"core_hours": 100.69}, "HSE06-D3(BJ)": {"core_hours": 76.39, "card_hours": 0.09}, "ωB97M-V": {"core_hours": 106.23, "card_hours": 0.06}, "searches, and other runs": {"core_hours": 434.61, "card_hours": 0.17}}}